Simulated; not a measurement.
{"formula": "BaAuGe", "space_group": "P-6m2", "property": "Mössbauer parameters", "of": {"nucleus": "197Au"}, "method": {"name": "r²SCAN", "program": "dft", "known_error": "Those of linear gold(I) were 11 to 38% too small, and those of square-planar gold(III) up to 1.9 mm/s off, most of all where the measured one is near zero."}, "notes": ["Spin–orbit coupling is left out, which can move the gradients at and beside Au. In our tests it moved some heavy elements' by next to nothing, and Bi's in Bi₂Se₃ by over half.", "The line was fitted to shifts from −1.47 to +2.45 mm/s, so one outside that range may be further off."], "caution": "The crystal's structure or ground state is in some doubt; see the notes after the results.", "structure": {"cell": {"a": 4.47, "c": 4.897}, "sites": [["Ba", "1a", 0, 0, 0], ["Au", "1d", "1/3", "2/3", 0.5], ["Ge", "1f", "2/3", "1/3", 0.5]], "relaxed_in": "r²SCAN", "starting_structure": "a guess, made by putting other elements into a known structure and scaling its cell"}, "values": {"sites": {"Au": {"isomer_shift_mm_per_s": null, "quadrupole_splitting_mm_per_s": 3.15, "Vzz_1e21_V_per_m2": 29.7, "asymmetry": 0, "Vzz_axis": "along c"}}}, "ground_state": {"method": "r²SCAN", "program": "dft", "energy_above_hull_meV_per_atom": 37, "magnetic_order": "none"}, "notes_on_the_results": {"notes": ["The parameters are for atoms at rest. Velocities are for the γ ray of 77.3 keV. The splitting has the sign of eQVzz, for the ground level's tabulated quadrupole moment Q of +547 mb (Stone, IAEA, INDC(NDS)-0833, 2021).", "At Au the isomer shift comes out as +4.62 mm/s.", "By Löwdin's projections in the DFT code, Au's d orbitals hold 9.60 electrons, and dxy + dx²−y² − (dxz + dyz)/2 − dz² is −0.08, with z along the axis of Vzz. These counts move charge from anions to cations, so they compare only between sites with like neighbours, and to about 0.03 electron. A positive imbalance makes Vzz more positive, but uneven p orbitals, which aren't counted, often outweigh it.", "The isomer shift is against a source in Pt, from the density at the nucleus by a straight line that is fitted to the measured shifts of 12 sites. It misses those by nearly a fifth of their range, so the shift isn't given as a value.", "The remaining notes are on the crystal's structure and ground state.", "The crystal's relaxation moved far from the starting structure."]}, "run_times": {"this_property": ["r²SCAN single point with electric field gradients (3 atoms, 14,375 k-points): 85 s on 4 vCPUs (Intel Xeon).", "r²SCAN single point with electric field gradients on a coarser k-mesh as a check (3 atoms, 5,508 k-points): 71 s on 4 vCPUs (Intel Xeon).", "r²SCAN single point (3 atoms, 3,150 k-points): 30 s on 4 vCPUs (Intel Xeon).", "Together these used 12 vCPU-minutes."]}}